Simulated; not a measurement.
{"material": "perovskite SrTiO₃ with 1 Na for Sr and 1 F for O in 4 formula units, in the lowest arrangement found, stress-free", "wanted": "its permittivity, soft modes and gap, as a capacitor's dielectric", "series": ["perovskite SrTiO₃ with n times 1 Na for Sr and 1 F for O, in the lowest arrangement found, stress-free: the share changes"], "method": "Plane-wave PAW DFT in VASP 6.6.1 (a patched build, r10 and r13), at 0 K and without spin, in a neutral periodic cell, Sr₃NaTi₄O₁₁F. It has a cutoff of 600 eV, mostly the GW potentials, a correction for Pulay stress, and 16 k-points, moved a quarter of a step off Γ. The learned potential PET-MAD relaxed all 3 distinct arrangements of the added and missing atoms. It then searched for distortions from 40 shaken starts, and PBEsol relaxed its lowest 3 minima and went on from the lowest. Each functional relaxed the atoms and the lattice itself, and went on downhill wherever a vibration at Γ was unstable, alone or with a strain, whose stiffness was taken from the learned potential. So only distortions with this cell's period were tried. Force constants are by central differences: along all 57 directions in PBEsol, and along the soft and polar ones (19 in r²SCAN+rVV10 and 21 in the LDA) in the others, with PBEsol's between the rest. Optical permittivities and Born charges are by perturbation theory, which VASP doesn't have for meta-GGAs. So each permittivity that is labelled r²SCAN+rVV10 has that functional's structure and forces, but PBEsol's optical part and Born charges on that structure. For fields of 1 MV/cm, the atoms are relaxed at fixed strain under the field's forces on their zero-field Born charges, with the symmetry that the field leaves. Gaps are on a finer mesh through Γ. A hybrid's is for the r²SCAN+rVV10 structure, as PBEsol's gap there plus the hybrid's change from it on a coarse mesh. The dielectric-dependent hybrid is PBE0 with its share of exact exchange set to 1 over PBEsol's mean optical permittivity there. In r²SCAN+rVV10 the force on an atom of Na has a numerical ripple as it crosses the real-space grid. That was measured by sliding the whole crystal rigidly, at one k-point, and taken off the force constants, though some of it remains in the structure and in the values in a field. ", "definitions": "Permittivities are relative and at fixed strain, for one domain with classical ions at 0 K, and have no part from moving walls, hopping defects or carriers. a, b and c are the conventional axes of the ideal perovskite structure, as this cell deforms them. Where it shears them, values along a, b and c are along the three perpendicular directions that lie nearest to them. A mean is a third of the trace. A numerical range is for every force constant being 0.1 eV/Å² stiffer or softer, and a permittivity is given as over a value where a direction that carries a dipole is too flat to resolve. The permittivity between two fields is the change in electric displacement over the change in field, each applied to the relaxed cell. An axis's soft mode is the lowest transverse vibration that gives at least a tenth of the ions' permittivity along it, or else the one that gives most. Where several give about a tenth, a slight change in the forces can change which that is. A negative frequency is an imaginary one. A polar distortion is one that allows a polarisation which the ions on their ideal sites wouldn't, and may be only a dopant's off-centring. Shifts are from the nearest ideal sites, less the anions' mean shift. Their polarisation has no part from the electrons, and includes that of the atoms that move around a dopant or vacancy, which isn't ferroelectricity. Space groups hold within 0.012 Å, and coordinations are Hoppe's effective ones. A cell's framework is the bonds of the cations on Ti's sites, up to 1.3 times each one's mean length. The cell counts as its phase while it keeps most of the ideal framework's bonds, gains few others, and keeps roughly its shape, so it may be tilted, distorted, or rebuilt around a dopant.", "known_errors": ["Against measurements, where the first method is judged by marks that were set beforehand. In these checks alone, a cell with any polar distortion counts as having a 1/ε of 0, since none of the measured crystals is ferroelectric.", "1/ε of titanates and KTaO₃ at room temperature, in r²SCAN+rVV10, PBEsol and the LDA: 5 values are off by a mean 46%, 61% and 32%, or with signs −43%, −61% and −12% (mark 20%). That misses. Scored again afterwards, with each polar cell's own permittivity: 5 values are off by a mean 36%, 42% and 32%, or with signs −33%, −41% and −12%.", "1/ε of rutile, titanates and BaZrO₃ under 50 K, in r²SCAN+rVV10, PBEsol and the LDA: 6 values are off by a mean 32%, 49% and 31%, or with signs −27%, −49% and −2.7% (mark 20%). That misses.", "1/ε between undoped oxides or their axes, in r²SCAN+rVV10, PBEsol and the LDA: 20 changes are off by 23%, 24% and 26% of their mean size (mark 50%); the sign is right in 20, 20 and 20 of 20 (mark 80%). That passes. Scored again afterwards, with each polar cell's own permittivity: 20 changes are off by 24%, 26% and 26% of their mean size; the sign is right in 20, 19 and 20 of 20.", "1/ε with doping or alloying, in rutile, perovskites and MgO, where Al in rutile has only a sign, in r²SCAN+rVV10, PBEsol and the LDA: 7 changes are off by 132%, 122% and 136% of their mean size (mark 50%); the sign is right in 8, 5 and 7 of 10 (mark 80%). That misses. Scored again afterwards, with each polar cell's own permittivity: 7 changes are off by 62%, 72% and 63% of their mean size; the sign is right in 8, 6 and 7 of 10.", "Whether a crystal, alloy or strained film is ferroelectric when cold, in r²SCAN+rVV10, PBEsol and the LDA: it's right in 17, 15 and 17 of 19 (mark 80%). That passes.", "SrTiO₃'s permittivity between ±1 MV/cm at room temperature, from a fit that is probably extrapolated, and which of two directions in rutile a field lowers more, in r²SCAN+rVV10, PBEsol and the LDA: 1 value is off by 39%, 54% and 17%, or with signs 39%, 54% and 17% (mark 30%); the sign is right in 1, 1 and 1 of 1 (mark 100%). That misses.", "Undoped oxides' soft modes at room temperature, in r²SCAN+rVV10, PBEsol and the LDA: 11 values are off by a mean 17%, 27% and 15%, or with signs −14%, −27% and −9% (mark 15%). That misses.", "Undoped oxides' lattice constants at room temperature, in r²SCAN+rVV10, PBEsol and the LDA: 12 values are off by a mean 0.2%, 0.3% and 1.2%, or with signs −0.2%, −0.3% and −1.2% (mark 0.5%). That passes.", "Undoped oxides' optical permittivity, which for the first method is PBEsol's on its structure, in r²SCAN+rVV10, PBEsol and the LDA: 7 values are off by a mean 15%, 16% and 15%, or with signs 15%, 16% and 15% (mark 10%). That misses.", "Undoped oxides' gaps, mostly optical ones, in HSE06, the dielectric-dependent hybrid, r²SCAN+rVV10, PBEsol and the LDA: 18 values are off by a mean 8%, 6%, 29%, 42% and 40%, or with signs −2.6%, 3.0%, −29%, −42% and −40% (mark 10%); 11 changes are off by 38%, 20%, 38%, 48% and 43% of their mean size (mark 50%); the sign is right in 10, 11, 10, 9 and 10 of 11 (mark 80%). That passes.", "Undoped SrTiO₃ is slightly ferroelectric here in r²SCAN+rVV10 and PBEsol, but not in the LDA, so a change that undoes this can raise its permittivity. The real crystal isn't polar even when cold, because of its ions' quantum motion, which is left out here.", "A ferroelectric cell's permittivity is that of one frozen domain. So a dopant or strain that makes it more polar can lower it here, and yet raise it at room temperature, by bringing the Curie point nearer. No such permittivity has a check against measurements.", "A finer k-mesh moved a soft mode's force constant by up to 0.1 eV/Å² in rutile, anatase and SrTiO₃, which is about 3% of a permittivity of 100, and 30% of one of 1,000. Equivalent axes can differ by as much. Four cases were repeated whole on finer meshes, which moved their gaps by under 1%.", "In the first 63 repeats in Quantum ESPRESSO, with other potentials, PBEsol's 1/ε differed by a median 3%. Soft crystals differed more: KTaO₃'s permittivity was about 330 here and 2,500 there, and BaO's 109 and 75.", "A doped cell is one arrangement, and not an average over them. So the arrangement, and the cell's shape, can decide the sign of a change, and of a trend with the share.", "The learned potential slightly favours polar forms. Of the first 135 cells that were searched again from another seed, two ended lower, by 1 and 4 meV per formula unit. "], "doubts": ["Some of these results are doubtful; see the notes after them."], "static_permittivity_along_a_b_c": {"r²SCAN+rVV10": [79.4, 257, 55.8], "LDA": [82.4, 153, 67.0]}, "mean_static_permittivity": {"r²SCAN+rVV10": 131, "LDA": 101}, "principal_static_permittivities": {"r²SCAN+rVV10": [52.4, 82.8, 257], "LDA": [62.7, 86.7, 153]}, "optical_permittivity_along_a_b_c": {"LDA": [5.91, 5.45, 5.9]}, "soft_mode_along_a_b_c_per_cm": {"r²SCAN+rVV10": [116, 62, 226], "LDA": [153, 65, 218]}, "its_share_of_the_ions'_permittivity": {"r²SCAN+rVV10": [0.15, 0.73, 0.49], "LDA": [0.14, 0.39, 0.43]}, "gap_eV": {"r²SCAN+rVV10": 2.43, "LDA": 1.99, "HSE06": 3.56, "dielectric-dependent hybrid": 3.64}, "dielectric-dependent_hybrid's_share_of_exact_exchange": 0.177, "space_group": {"r²SCAN+rVV10": "Cm, whose arrangement is itself polar", "PBEsol": "Cm, whose arrangement is itself polar", "LDA": "Cm, whose arrangement is itself polar"}, "a_b_c_A": {"r²SCAN+rVV10": [3.854, 3.903, 3.908], "LDA": [3.814, 3.86, 3.862]}, "angles_deg": {"r²SCAN+rVV10": [90.0, 90.2, 90.0], "LDA": [90.0, 90.1, 90.0]}, "volume_per_formula_unit_A3": {"r²SCAN+rVV10": 58.78, "LDA": 56.85}, "mean_polar_shift_of_Ti_along_a_b_c_A": {"r²SCAN+rVV10": [-0.081, 0.0, 0.092], "LDA": [-0.071, 0.0, 0.074]}, "polarisation_of_the_ions'_shifts_by_formal_charges_uC_per_cm2": {"r²SCAN+rVV10": 16.6, "LDA": 14.7}, "mean_angle_at_the_anions_that_join_octahedra_deg": {"r²SCAN+rVV10": 167.2, "LDA": 166.8}, "what_explains_them_in_r²SCAN+rVV10": {"by_element": {"Sr": {"mean_bond_A": 2.697, "shortest_bond_A": 2.55, "coordination": 10.8, "largest_shift_A": 0.2}, "Na": {"mean_bond_A": 2.685, "shortest_bond_A": 2.478, "coordination": 10.3, "largest_shift_A": 0.12}, "Ti": {"mean_bond_A": 1.932, "shortest_bond_A": 1.853, "coordination": 5.6, "largest_shift_A": 0.17}, "O": {"largest_shift_A": 0.37}, "F": {"largest_shift_A": 0.37}}, "framework's_bonds": {"ideal": 24, "lost": 0, "new": 0}, "valence_edge": {"over_the_mean_potential_at_the_oxygen_cores_eV": 122.32, "elements'_shares": {"O": 0.98}}, "conduction_edge": {"over_the_mean_potential_at_the_oxygen_cores_eV": 124.74, "elements'_shares": {"Ti": 0.95}}}, "changes": {"from": "perovskite SrTiO₃, stress-free", "1000 over the mean static permittivity": {"r²SCAN+rVV10": 6.2, "LDA": 8.4, "methods_agree_on_the_sign": "yes"}, "the permittivity between fields of ±1 MV/cm along the most polarisable axis": {"r²SCAN+rVV10": -127.0, "LDA": -92.0, "methods_agree_on_the_sign": "yes"}, "the gap, in eV": {"r²SCAN+rVV10": 0.05, "LDA": 0.01, "HSE06": 0.07, "dielectric-dependent hybrid": 0.22, "methods_agree_on_the_sign": "no"}}, "r²SCAN+rVV10_structure": {"cell_A": [[3.854, 3.903, -0.006], [3.854, -3.903, -0.006], [0.011, 0.0, -7.817]], "fractional_positions": {"Sr": "0.9990 0.9990 0.5065; 0.9993 0.9993 0.9878; 0.4972 0.4972 0.9799", "Na": "0.4883 0.4883 0.5072", "Ti": "0.9997 0.4982 0.7371; 0.9734 0.5011 0.2477; 0.4982 0.9997 0.7371; 0.5011 0.9734 0.2477", "O": "0.0164 0.4955 0.4993; 0.0032 0.5036 0.0091; 0.2432 0.2432 0.7588; 0.4955 0.0164 0.4993; 0.5036 0.0032 0.0091; 0.2571 0.7481 0.7557; 0.2087 0.8007 0.2517; 0.7481 0.2571 0.7557; 0.7601 0.7601 0.7509; 0.8007 0.2087 0.2517; 0.7056 0.7056 0.2580", "F": "0.3014 0.3014 0.2498"}}, "notes_on_the_results": {"doubts": ["In r²SCAN+rVV10 and PBEsol a vibration that carries a dipole is so soft that the static permittivity along b (the most polarisable axis in PBEsol) is uncertain by more than 20%.", "The functionals differ more than twofold on the static permittivity along b (the most polarisable axis in PBEsol).", "In r²SCAN+rVV10, PBEsol and the LDA the cell is polar, so its permittivity may be a frozen ferroelectric's, and far from that at room temperature.", "In PBEsol a vibration is so flat that the space group, and the directions of any tilts or polarisation, aren't settled."]}, "run_times": ["a search with the learned potential PET-MAD (20 atoms): 133 s on 16 vCPUs (Intel Xeon).", "PBEsol relaxation in VASP, 4 runs (20 atoms): 187 to 692 s each on 16 vCPUs (AMD EPYC).", "PBEsol forces on displaced atoms in VASP, 4 runs (20 atoms): 834 to 1,274 s each on 16 vCPUs (AMD EPYC, Intel Xeon).", "r²SCAN+rVV10 relaxation in VASP, 2 runs (20 atoms): 754 to 1,294 s each on 16 vCPUs (AMD EPYC).", "PBEsol permittivity and Born charges by perturbation theory in VASP, 2 runs (20 atoms): 516 to 660 s each on 16 vCPUs (AMD EPYC).", "r²SCAN+rVV10 forces on displaced atoms in VASP, 6 runs (20 atoms): 534 to 1,468 s each on 16 vCPUs (AMD EPYC, Intel Xeon).", "r²SCAN+rVV10 forces on a crystal that slides across the grid in VASP, 2 runs (20 atoms): 321 to 607 s each on 16 vCPUs (AMD EPYC, Intel Xeon).", "r²SCAN+rVV10 relaxation under constant forces in VASP, 3 runs (20 atoms): 1,046 to 1,337 s each on 16 vCPUs (AMD EPYC).", "r²SCAN+rVV10 levels on a fine mesh in VASP (20 atoms): 364 s on 16 vCPUs (Intel Xeon).", "PBEsol relaxation under constant forces in VASP (20 atoms): 511 s on 16 vCPUs (AMD EPYC).", "PBEsol levels on a fine mesh in VASP, 2 runs (20 atoms): 202 to 233 s each on 16 vCPUs (AMD EPYC).", "LDA relaxation in VASP (20 atoms): 358 s on 16 vCPUs (AMD EPYC).", "LDA forces on displaced atoms in VASP, 5 runs (20 atoms): 100 to 587 s each on 16 vCPUs (AMD EPYC, Intel Xeon).", "LDA permittivity and Born charges by perturbation theory in VASP (20 atoms): 1,084 s on 16 vCPUs (AMD EPYC).", "LDA relaxation under constant forces in VASP (20 atoms): 342 s on 16 vCPUs (AMD EPYC).", "LDA levels on a fine mesh in VASP (20 atoms): 209 s on 16 vCPUs (AMD EPYC).", "HSE06 single point in VASP (20 atoms): 429 s on 32 vCPUs (AMD EPYC).", "dielectric-dependent hybrid single point in VASP (20 atoms): 369 s on 32 vCPUs (Intel Xeon)."]}